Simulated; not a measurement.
{"series": "A free film of hexagonal (P-3m1) La2O3 with (10-10) faces, 4 layers of cations thick, in a 2×1 cell, at its crystal's own lattice, with n × (H2O taken up) on each face of the cell", "what_changes": "the number n", "about": "These values are gathered from the members' own records, and the series may have further members that aren't given here. A pair of members is compared in the methods that have both. The methods disagree on it if two put it in opposite orders, each by more than any stated margin, and it's otherwise too close to tell if one is within that margin. Signs are counted likewise. A percentage is null where the mean size is within the margin. Agreement between methods doesn't show that they're right.", "quantities": [{"quantity": "the mean surface energy of its two faces, against free H2O at 0 K, in J/m²", "methods_and_checks": ["Single points, in VASP unless another code is named, on r²SCAN+rVV10 structures that the learned potential PET-MAD searched, at 0 K with static nuclei. One-shot HSE06 is HSE06's energy and levels on r²SCAN+rVV10's orbitals, without self-consistency. r²SCAN+rVV10's adsorption energies of water, with no vibrations, against 10 heats measured on oxides' powders: 39% off on average (our mark is 25%), and 10 are too large in size; the changes between them are 59% off (mark 50%), and 26 of 33 go the right way. This missed our marks. r²SCAN+rVV10's adsorption energies of water and ammonia, with no vibrations, against 6 from thermal desorption off single faces of TiO2 and MgO: 24% off on average (our mark is 25%), and 5 are too large in size; the changes between them are 40% off (mark 50%), and 6 of 6 go the right way. This met our marks. r²SCAN+rVV10's surface energies with water, against 7 measured on powders: 62% off on average (our mark is 25%), and 0 are too large in size; the changes between them are 92% off (mark 50%), and 13 of 17 go the right way. This missed our marks. A search with twice the effort, from another seed, found a lower form, by over 0.02 J/m², in 3 of 34 films with an ending or moved ions that keep their phase. The largest gain was 0.09 J/m², or 8% of their mean surface energy. The records give the forms so found, but a film with no such start may have missed as much."], "members": [{"member": "n = 2", "note": "The bare film that its change counts from is only metastable, 0.11 J/m² over one that has left the phase, in r²SCAN+rVV10.", "r²SCAN+rVV10": 0.086, "r²SCAN": -0.029, "PBEsol": 0.021, "LDA": -0.008, "one-shot HSE06": -0.056, "HSE06": -0.057}, {"member": "n = 5", "note": "The bare film that its change counts from is only metastable, 0.11 J/m² over one that has left the phase, in r²SCAN+rVV10.", "r²SCAN+rVV10": -1.145, "r²SCAN": -1.101, "PBEsol": -0.968, "LDA": -1.393, "one-shot HSE06": -0.895}], "agreement": {"margin": 0.02, "all methods": {"on_each_member's_sign": {"agree": 1, "disagree": 1}, "on_each_pair's_order": {"agree": 1, "disagree": 0}}, "r²SCAN against r²SCAN+rVV10": {"on_each_member's_sign": {"agree": 1, "disagree": 1}, "on_each_pair's_order": {"agree": 1, "disagree": 0}, "mean_difference": -0.0355, "mean_absolute_difference_as_percent_of_the_mean_size": 12.9, "mean_absolute_difference_in_changes_between_members_as_percent_of_their_mean_size": 12.9}, "PBEsol against r²SCAN+rVV10": {"on_each_member's_sign": {"agree": 2, "disagree": 0}, "on_each_pair's_order": {"agree": 1, "disagree": 0}, "mean_difference": 0.056, "mean_absolute_difference_as_percent_of_the_mean_size": 19.7, "mean_absolute_difference_in_changes_between_members_as_percent_of_their_mean_size": 19.7}, "LDA against r²SCAN+rVV10": {"on_each_member's_sign": {"agree": 1, "disagree": 0, "too_close_to_tell": 1}, "on_each_pair's_order": {"agree": 1, "disagree": 0}, "mean_difference": -0.171, "mean_absolute_difference_as_percent_of_the_mean_size": 27.8, "mean_absolute_difference_in_changes_between_members_as_percent_of_their_mean_size": 12.5}, "one-shot HSE06 against r²SCAN+rVV10": {"on_each_member's_sign": {"agree": 1, "disagree": 1}, "on_each_pair's_order": {"agree": 1, "disagree": 0}, "mean_difference": 0.054, "mean_absolute_difference_as_percent_of_the_mean_size": 31.8, "mean_absolute_difference_in_changes_between_members_as_percent_of_their_mean_size": 31.8}}}, {"quantity": "the film's energy over the compound's usual crystal, against free H2O at 0 K, in meV per cation", "methods_and_checks": ["Single points, in VASP unless another code is named, on r²SCAN+rVV10 structures that the learned potential PET-MAD searched, at 0 K with static nuclei. One-shot HSE06 is HSE06's energy and levels on r²SCAN+rVV10's orbitals, without self-consistency. r²SCAN+rVV10's adsorption energies of water, with no vibrations, against 10 heats measured on oxides' powders: 39% off on average (our mark is 25%), and 10 are too large in size; the changes between them are 59% off (mark 50%), and 26 of 33 go the right way. This missed our marks. r²SCAN+rVV10's adsorption energies of water and ammonia, with no vibrations, against 6 from thermal desorption off single faces of TiO2 and MgO: 24% off on average (our mark is 25%), and 5 are too large in size; the changes between them are 40% off (mark 50%), and 6 of 6 go the right way. This met our marks. r²SCAN+rVV10's surface energies with water, against 7 measured on powders: 62% off on average (our mark is 25%), and 0 are too large in size; the changes between them are 92% off (mark 50%), and 13 of 17 go the right way. This missed our marks. A search with twice the effort, from another seed, found a lower form, by over 0.02 J/m², in 3 of 34 films with an ending or moved ions that keep their phase. The largest gain was 0.09 J/m², or 8% of their mean surface energy. The records give the forms so found, but a film with no such start may have missed as much."], "members": [{"member": "n = 2", "note": "The bare film that its change counts from is only metastable, 0.11 J/m² over one that has left the phase, in r²SCAN+rVV10.", "r²SCAN+rVV10": 32.1, "r²SCAN": -10.7, "PBEsol": 7.7, "LDA": -2.8, "one-shot HSE06": -20.7, "HSE06": -21.4}, {"member": "n = 5", "note": "The bare film that its change counts from is only metastable, 0.11 J/m² over one that has left the phase, in r²SCAN+rVV10.", "r²SCAN+rVV10": -426.6, "r²SCAN": -410.2, "PBEsol": -360.5, "LDA": -518.9, "one-shot HSE06": -333.4}], "agreement": {"margin": 3.0, "all methods": {"on_each_member's_sign": {"agree": 1, "disagree": 1}, "on_each_pair's_order": {"agree": 1, "disagree": 0}}, "r²SCAN against r²SCAN+rVV10": {"on_each_member's_sign": {"agree": 1, "disagree": 1}, "on_each_pair's_order": {"agree": 1, "disagree": 0}, "mean_difference": -13.2, "mean_absolute_difference_as_percent_of_the_mean_size": 12.9, "mean_absolute_difference_in_changes_between_members_as_percent_of_their_mean_size": 12.9}, "PBEsol against r²SCAN+rVV10": {"on_each_member's_sign": {"agree": 2, "disagree": 0}, "on_each_pair's_order": {"agree": 1, "disagree": 0}, "mean_difference": 20.9, "mean_absolute_difference_as_percent_of_the_mean_size": 19.7, "mean_absolute_difference_in_changes_between_members_as_percent_of_their_mean_size": 19.7}, "LDA against r²SCAN+rVV10": {"on_each_member's_sign": {"agree": 1, "disagree": 0, "too_close_to_tell": 1}, "on_each_pair's_order": {"agree": 1, "disagree": 0}, "mean_difference": -63.6, "mean_absolute_difference_as_percent_of_the_mean_size": 27.7, "mean_absolute_difference_in_changes_between_members_as_percent_of_their_mean_size": 12.5}, "one-shot HSE06 against r²SCAN+rVV10": {"on_each_member's_sign": {"agree": 1, "disagree": 1}, "on_each_pair's_order": {"agree": 1, "disagree": 0}, "mean_difference": 20.2, "mean_absolute_difference_as_percent_of_the_mean_size": 31.8, "mean_absolute_difference_in_changes_between_members_as_percent_of_their_mean_size": 31.8}}}, {"quantity": "the film's gap, in eV", "methods_and_checks": ["Single points, in VASP unless another code is named, on r²SCAN+rVV10 structures that the learned potential PET-MAD searched, at 0 K with static nuclei. One-shot HSE06 is HSE06's energy and levels on r²SCAN+rVV10's orbitals, without self-consistency. The crystals' ionisation energies in HSE06, one-shot or self-consistent, against 9 from photoemission on oxides and GaN: 7% off on average (our mark is 10%), and 3 are too large in size; the changes between them are 71% off (mark 50%), and 24 of 27 go the right way. This missed our marks. A search with twice the effort, from another seed, found a lower form, by over 0.02 J/m², in 3 of 34 films with an ending or moved ions that keep their phase. The largest gain was 0.09 J/m², or 8% of their mean surface energy. The records give the forms so found, but a film with no such start may have missed as much. With hydrogen on the faces, the levels depend on which of several nearly tied arrangements is lowest. In 33 of our first 94 watered films with several forms, those within 0.1 eV of each other differed by over 0.5 eV in the vacuum's step, and by up to 1.9 eV, or 30% of an ionisation energy. One-shot gaps are wider than self-consistent ones by 10% in TiO2, 32% in CeO2, and within 5% of them in our other compounds that had both."], "members": [{"member": "n = 2", "note": "The bare film that its change counts from is only metastable, 0.11 J/m² over one that has left the phase, in r²SCAN+rVV10.", "r²SCAN+rVV10": 4.14, "one-shot HSE06": 5.34, "HSE06": 5.05}, {"member": "n = 5", "note": "The bare film that its change counts from is only metastable, 0.11 J/m² over one that has left the phase, in r²SCAN+rVV10.", "r²SCAN+rVV10": 4.21, "one-shot HSE06": 5.09}], "agreement": {"margin": 0.05, "all methods": {"on_each_member's_sign": {"agree": 2, "disagree": 0}, "on_each_pair's_order": {"agree": 0, "disagree": 1}}, "one-shot HSE06 against r²SCAN+rVV10": {"on_each_member's_sign": {"agree": 2, "disagree": 0}, "on_each_pair's_order": {"agree": 0, "disagree": 1}, "mean_difference": 1.04, "mean_absolute_difference_as_percent_of_the_mean_size": 24.9, "mean_absolute_difference_in_changes_between_members_as_percent_of_their_mean_size": 457.1}}}, {"quantity": "the crystal's ionisation energy through the film's faces, as their mean, in eV", "methods_and_checks": ["Single points, in VASP unless another code is named, on r²SCAN+rVV10 structures that the learned potential PET-MAD searched, at 0 K with static nuclei. One-shot HSE06 is HSE06's energy and levels on r²SCAN+rVV10's orbitals, without self-consistency. The crystals' ionisation energies in HSE06, one-shot or self-consistent, against 9 from photoemission on oxides and GaN: 7% off on average (our mark is 10%), and 3 are too large in size; the changes between them are 71% off (mark 50%), and 24 of 27 go the right way. This missed our marks. A search with twice the effort, from another seed, found a lower form, by over 0.02 J/m², in 3 of 34 films with an ending or moved ions that keep their phase. The largest gain was 0.09 J/m², or 8% of their mean surface energy. The records give the forms so found, but a film with no such start may have missed as much. With hydrogen on the faces, the levels depend on which of several nearly tied arrangements is lowest. In 33 of our first 94 watered films with several forms, those within 0.1 eV of each other differed by over 0.5 eV in the vacuum's step, and by up to 1.9 eV, or 30% of an ionisation energy. One-shot gaps are wider than self-consistent ones by 10% in TiO2, 32% in CeO2, and within 5% of them in our other compounds that had both."], "members": [{"member": "n = 2", "note": "The bare film that its change counts from is only metastable, 0.11 J/m² over one that has left the phase, in r²SCAN+rVV10.", "r²SCAN+rVV10": 5.51, "one-shot HSE06": 6.22, "HSE06": 6.14}, {"member": "n = 5", "note": "The bare film that its change counts from is only metastable, 0.11 J/m² over one that has left the phase, in r²SCAN+rVV10.", "r²SCAN+rVV10": 5.51, "one-shot HSE06": 6.23}], "agreement": {"margin": 0.05, "all methods": {"on_each_member's_sign": {"agree": 2, "disagree": 0}, "on_each_pair's_order": {"agree": 0, "disagree": 0, "too_close_to_tell": 1}}, "one-shot HSE06 against r²SCAN+rVV10": {"on_each_member's_sign": {"agree": 2, "disagree": 0}, "on_each_pair's_order": {"agree": 0, "disagree": 0, "too_close_to_tell": 1}, "mean_difference": 0.715, "mean_absolute_difference_as_percent_of_the_mean_size": 13.0, "mean_absolute_difference_in_changes_between_members_as_percent_of_their_mean_size": null}}}, {"quantity": "the energy of the change from the bare film, against free H2O at 0 K, in eV for each (H2O taken up)", "methods_and_checks": ["Single points, in VASP unless another code is named, on r²SCAN+rVV10 structures that the learned potential PET-MAD searched, at 0 K with static nuclei. One-shot HSE06 is HSE06's energy and levels on r²SCAN+rVV10's orbitals, without self-consistency. r²SCAN+rVV10's adsorption energies of water, with no vibrations, against 10 heats measured on oxides' powders: 39% off on average (our mark is 25%), and 10 are too large in size; the changes between them are 59% off (mark 50%), and 26 of 33 go the right way. This missed our marks. r²SCAN+rVV10's adsorption energies of water and ammonia, with no vibrations, against 6 from thermal desorption off single faces of TiO2 and MgO: 24% off on average (our mark is 25%), and 5 are too large in size; the changes between them are 40% off (mark 50%), and 6 of 6 go the right way. This met our marks. r²SCAN+rVV10's surface energies with water, against 7 measured on powders: 62% off on average (our mark is 25%), and 0 are too large in size; the changes between them are 92% off (mark 50%), and 13 of 17 go the right way. This missed our marks. A search with twice the effort, from another seed, found a lower form, by over 0.02 J/m², in 3 of 34 films with an ending or moved ions that keep their phase. The largest gain was 0.09 J/m², or 8% of their mean surface energy. The records give the forms so found, but a film with no such start may have missed as much."], "members": [{"member": "n = 2", "note": "The bare film that its change counts from is only metastable, 0.11 J/m² over one that has left the phase, in r²SCAN+rVV10.", "r²SCAN+rVV10": -2.323, "r²SCAN": -2.176, "PBEsol": -2.033, "LDA": -2.38, "one-shot HSE06": -2.061, "HSE06": -2.066}, {"member": "n = 5", "note": "The bare film that its change counts from is only metastable, 0.11 J/m² over one that has left the phase, in r²SCAN+rVV10.", "r²SCAN+rVV10": -1.663, "r²SCAN": -1.51, "PBEsol": -1.402, "LDA": -1.778, "one-shot HSE06": -1.325}], "agreement": {"margin": 0.03, "all methods": {"on_each_member's_sign": {"agree": 2, "disagree": 0}, "on_each_pair's_order": {"agree": 1, "disagree": 0}}, "r²SCAN against r²SCAN+rVV10": {"on_each_member's_sign": {"agree": 2, "disagree": 0}, "on_each_pair's_order": {"agree": 1, "disagree": 0}, "mean_difference": 0.15, "mean_absolute_difference_as_percent_of_the_mean_size": 7.5, "mean_absolute_difference_in_changes_between_members_as_percent_of_their_mean_size": 0.9}, "PBEsol against r²SCAN+rVV10": {"on_each_member's_sign": {"agree": 2, "disagree": 0}, "on_each_pair's_order": {"agree": 1, "disagree": 0}, "mean_difference": 0.276, "mean_absolute_difference_as_percent_of_the_mean_size": 13.8, "mean_absolute_difference_in_changes_between_members_as_percent_of_their_mean_size": 4.4}, "LDA against r²SCAN+rVV10": {"on_each_member's_sign": {"agree": 2, "disagree": 0}, "on_each_pair's_order": {"agree": 1, "disagree": 0}, "mean_difference": -0.086, "mean_absolute_difference_as_percent_of_the_mean_size": 4.3, "mean_absolute_difference_in_changes_between_members_as_percent_of_their_mean_size": 8.8}, "one-shot HSE06 against r²SCAN+rVV10": {"on_each_member's_sign": {"agree": 2, "disagree": 0}, "on_each_pair's_order": {"agree": 1, "disagree": 0}, "mean_difference": 0.3, "mean_absolute_difference_as_percent_of_the_mean_size": 15.1, "mean_absolute_difference_in_changes_between_members_as_percent_of_their_mean_size": 11.5}}}, {"quantity": "the mean surface stress, in N/m", "methods_and_checks": ["Single points, in VASP unless another code is named, on r²SCAN+rVV10 structures that the learned potential PET-MAD searched, at 0 K with static nuclei. One-shot HSE06 is HSE06's energy and levels on r²SCAN+rVV10's orbitals, without self-consistency. It hasn't been checked against measurements. A search with twice the effort, from another seed, found a lower form, by over 0.02 J/m², in 3 of 34 films with an ending or moved ions that keep their phase. The largest gain was 0.09 J/m², or 8% of their mean surface energy. The records give the forms so found, but a film with no such start may have missed as much."], "members": [{"member": "n = 2", "note": "The bare film that its change counts from is only metastable, 0.11 J/m² over one that has left the phase, in r²SCAN+rVV10.", "r²SCAN+rVV10": 0.88}, {"member": "n = 5", "note": "The bare film that its change counts from is only metastable, 0.11 J/m² over one that has left the phase, in r²SCAN+rVV10.", "r²SCAN+rVV10": 0.57}]}]}